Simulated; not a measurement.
{"formula": "Na3Mn3CrSe8", "space_group": "R-3m", "property": "electric field gradients and quadrupole couplings", "method": {"name": "r²SCAN", "program": "dft", "known_error": "In our tests on 74 crystals, none a known magnet or with a U, 83 quadrupole couplings lay typically 10% from the measured ones, but small ones can be far off, and in four salts with nearly degenerate d orbitals Fe's Mössbauer splittings were mostly 1.6 to 3 times too large."}, "notes": ["The gradients are for atoms at rest. Vzz is the tensor's principal value of largest size. A coupling is the size of eQVzz/h, for the isotope's tabulated quadrupole moment Q (Stone, IAEA, INDC(NDS)-0833, 2021). A site's number counts its element's sites in the structure's order.", "The gradients are those of the magnetic state, whose order, uneven filling of the orbitals or slight distortion can give a site a gradient or an asymmetry that the structure's symmetry forbids. Where it makes a site's atoms differ, the largest is given. An NQR line leaves out the hyperfine field of that order, which would split it.", "The remaining notes are on the crystal's structure and ground state.", "Without a U, r²SCAN can turn an insulating sulfide or selenide with moments into a metal, as r²SCAN did GaV₄S₈ in our tests, though most such metals had no gap in HSE06 either.", "r²SCAN can give a metal moments that are too large, or that the real one lacks, and can choose the wrong order."], "caution": "Some of these results are doubtful; see the notes after them.", "structure": {"cell": {"a": 7.424, "c": 20.903}, "sites": [["Na", "9d", 0.5, 0, 0.5], ["Mn", "9e", 0.5, 0, 0], ["Cr", "3a", 0, 0, 0], ["Se", "6c", 0, 0, 0.2638], ["Se", "18h", 0.1661, 0.8339, 0.0664]], "relaxed_in": "r²SCAN", "starting_structure": "a calculated one from the Alexandria database"}, "values": {"sites": {"Na": {"Vzz_1e21_V_per_m2": -0.49, "asymmetry": 0.1, "Vzz_axis": "at 37° to its shortest bond (to Se)", "isotope": "23Na", "quadrupole_coupling_size_MHz": 1.22, "highest_NQR_line_MHz": 0.612}, "Mn": {"Vzz_1e21_V_per_m2": 0.52, "asymmetry": 0.25, "isotope": "55Mn", "quadrupole_coupling_size_MHz": 4.16, "highest_NQR_line_MHz": 1.23}, "Cr": {"Vzz_1e21_V_per_m2": 0.34, "asymmetry": 0.0, "isotope": "53Cr", "quadrupole_coupling_size_MHz": 1.23, "highest_NQR_line_MHz": 0.617}, "Se1": {"Vzz_1e21_V_per_m2": -4.47, "asymmetry": 0.0}, "Se2": {"Vzz_1e21_V_per_m2": -7.79, "asymmetry": 0.59}}}, "ground_state": {"method": "r²SCAN", "program": "dft", "energy_above_hull_meV_per_atom": 9, "magnetic_order": "ferromagnetic"}, "notes_on_the_results": {"notes": ["Among the atoms of Na, Vzz lies along 3 different directions.", "At Mn, Cr, Se1 and Se2, a coarser mesh of k-points may change the gradient by up to a quarter, or by 0.04 × 10²¹ V/m² where it is small."]}, "run_times": {"this_property": ["r²SCAN single point with electric field gradients, 2 runs (15 atoms, spin-polarised): 41 s (320 k-points) and 88 s (675 k-points) on 16 vCPUs (Intel Xeon)."]}}